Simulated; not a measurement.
{"formula": "Zr2Fe3Ir", "space_group": "R-3m", "property": "magnetic ground state among collinear orders", "method": {"name": "r²SCAN", "program": "dft", "known_error": "On metals of V to Ni other than oxides and halides in our tests, it told rightly whether a magnet has a net moment or is an antiferromagnet in 82 of 96, made strong magnets' net moments 14% too large on average, and gave moments to 13 of 22 that have no magnetic order. Its competing phases and elements may have used one too. Put on one zero, their energies agreed within 0.13 meV per atom in nine of ten, but about one magnetic run in fifty ended in another state."}, "notes": ["The moments are spins alone, and a site's is that within a sphere whose radius is about 0.4 of its atom's shortest bond.", "The values with spin–orbit coupling rest on a further run, with no atom moved and the spins started along c. All the others leave it out.", "Moments that are too large can reverse the polarisation's sign, as they do in iron.", "In our tests r²SCAN made most magnetic metals' net moments too large, a few by over half. A weak moment can be several times too large, and even a large one may not be real."], "caution": "Some of these results are doubtful; see the notes after them.", "structure": {"cell": {"a": 5.026, "c": 12.774}, "sites": [["Zr", "6c", 0, 0, 0.376], ["Fe", "9d", 0.5, 0, 0.5], ["Ir", "3a", 0, 0, 0]], "relaxed_in": "r²SCAN", "starting_structure": "a calculated one from the Alexandria database"}, "values": {"magnetic_order": "ferromagnetic", "kind_of_order_is_decided_in_this_method": true, "net_moment_μB_per_formula_unit": 6.64, "magnetisation_T": 0.83, "site_moments_μB": {"Zr": -0.49, "Fe": 2.73, "Ir": 0.4}, "spin_polarisation_at_fermi_level_percent": -16, "with_spin_orbit": {"sizes_of_spin_moments_μB": {"Zr": 0.49, "Fe": 2.72, "Ir": 0.39}, "net_spin_moment_μB_per_formula_unit": 6.64}, "without_it_on_the_same_k_points": {"sizes_of_spin_moments_μB": {"Zr": 0.49, "Fe": 2.73, "Ir": 0.4}, "net_spin_moment_μB_per_formula_unit": 6.66}, "list_of_orders": [{"order": "parallel spins", "energy_meV_per_magnetic_atom": 0}, {"order": "spins opposed in none of the Fe–Fe pairs at 2.51 Å and half at 4.50 Å", "energy_meV_per_magnetic_atom": 22}, {"order": "spins opposed in none of the Fe–Fe pairs at 2.51 Å and all at 4.50 Å", "energy_meV_per_magnetic_atom": 36}, {"order": "spins opposed in 1/3 of the Fe–Fe pairs at 2.51 Å and 1/3 at 4.50 Å", "energy_meV_per_magnetic_atom": 113}]}, "ground_state": {"method": "r²SCAN", "program": "dft", "energy_above_hull_meV_per_atom": 0}, "notes_on_the_results": {"notes": ["By their coarse meshes of k-points, the list's energies can be several meV off.", "The polarisation is averaged over about 0.1 eV, and is negative since it favours the minority spin.", "The opposed moments on Zr are too small to count in the order's name, and over 0.5 μB they would make it ferrimagnetic.", "This is the lowest state found from 11 collinear starts. The list's distances and energies, per Fe, are from rougher runs with fewer k-points, on the structure relaxed from parallel spins. With the two compared states relaxed and with the full k-points, the best other state of short period (spins opposed in none of the pairs at 2.51 Å and all at 4.50 Å) lies 32 meV per Fe higher. An order that turns over less often, as with two layers up and two down, or unevenly, as with one spin in four, lies closer to parallel spins, at +17.8 meV per Fe with the full k-points, but isn't counted as the best other state. The list leaves out further states, from +170 up."]}}